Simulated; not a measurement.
{"formula": "Cu2ZnSiSe2S2", "space_group": "C2", "property": "band gap under pressure", "method": {"name": "r²SCAN, from cells of slightly less and more volume with the shape and atoms relaxed, at 0 K", "program": "dft", "known_error": "In our tests of r²SCAN on nine mostly stiff crystals without moments, the gap's dE/d ln V was on average 1.0 eV from the measured one and its dE/dP 7 meV per GPa, though a soft crystal's error per GPa can be many times that."}, "notes": ["The remaining notes are on the crystal's structure and ground state.", "r²SCAN puts Cu's and Ag's filled d levels too high, so such a compound's gap is typically 0.6 to 1.1 eV too narrow, and can close."], "structure": {"cell": {"a": 12.006, "b": 5.363, "c": 5.373, "beta": 116.04}, "sites": [["Cu", "4c", 0.2502, 0, 0.2811], ["Zn", "2a", 0, 0.4911, 0], ["Si", "2b", 0, 0.0148, 0.5], ["Se", "4c", 0.1277, 0.7682, 0.8631], ["S", "4c", 0.1204, 0.2381, 0.3859]], "relaxed_in": "r²SCAN", "starting_structure": "a calculated one from the Open Quantum Materials Database"}, "values": {"gap_slope_with_pressure_meV_per_GPa": 60.4, "gap_slope_with_log_volume_eV": -4.81, "least_direct_gap_slope_with_log_volume_eV": -4.81, "hydrostatic_bulk_modulus_GPa": 79.7}, "ground_state": {"method": "r²SCAN", "program": "dft", "energy_above_hull_meV_per_atom": 10, "band_gap_eV": 1.24, "magnetic_order": "none"}, "notes_on_the_results": {"notes": ["With 2% less and more volume (steps of 0.02 in ln V), and the shape and atoms relaxed, the pressure changes by +1.67 and −1.52 GPa, which is a bulk modulus of 79.7 GPa. Each 1% of volume changes a by 0.33%, b by 0.33% and c by 0.33%, and the angles too.", "The r²SCAN gap changes by +97 meV when squeezed and by −95 meV when stretched, so dE/d ln V is −4.81 eV and dE/dP is 60.4 meV per GPa.", "The gap stays direct, so the least direct gap has nearly the same slope."]}, "run_times": {"this_property": ["r²SCAN relaxation in a fixed cell, 7 runs (8 atoms, 240 k-points): from 10 s (2 steps) to 26 s (5 steps) on 16 vCPUs (AMD EPYC), summing to 2.2 min.", "r²SCAN single point with band energies, 3 runs (8 atoms, 60 k-points, bands at 42 k-points): 14 to 15 s each on 4 vCPUs (AMD EPYC), summing to 43 s.", "Together these used 39 vCPU-minutes."]}}